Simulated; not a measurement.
{"formula": "LaAuSb", "space_group": "P6_3/mmc", "property": "electron–phonon coupling and superconductivity", "method": {"name": "An attempt at harmonic phonons and their coupling to the electrons by linear response in PBEsol, with spin–orbit coupling, and then at the isotropic Eliashberg equations, with an assumed μ* of 0.13, the conventional value (arXiv:cond-mat/9604124), which we take at the phonons' root mean square energy", "program": "dft", "known_error": "In our tests on 11 heavy superconductors it gave 0.4 to 3.4 times the measured transition temperatures, and typically 0.8 times. Those runs had passed the checks that this one failed."}, "notes": ["The second relaxation and the linear response have no dispersion forces.", "The second relaxation has no spin–orbit coupling.", "It's in PBEsol since we don't run r²SCAN's linear response with spin–orbit coupling."], "caution": "Some of these results are doubtful; see the notes after them.", "values": {"electron_phonon_coupling_lambda": null, "superconducting_temperature_K": null}, "structure": {"cell": {"a": 4.662, "c": 16.991}, "sites": [["La", "2a", 0, 0, 0], ["La", "2b", 0, 0, 0.25], ["Au", "4f", "1/3", "2/3", 0.1611], ["Sb", "4f", "1/3", "2/3", 0.6115]], "relaxed_in": "r²SCAN+rVV10", "starting_structure": "a measured one from the Crystallography Open Database"}, "ground_state": {"method": "r²SCAN+rVV10", "program": "dft", "energy_above_hull_meV_per_atom": 4, "magnetic_order": "none"}, "notes_on_the_results": {"notes": ["No value is given. It is a semimetal or a poor metal, with a plasma energy of 0.8 eV in PBEsol, whose few carriers depend too much on the functional and the mesh.", "The run's numbers follow all the same. They may be far off.", "The DFT code relaxed the crystal again in PBEsol, where its volume is 2.8% smaller. Linear response gave its harmonic phonons and their coupling to the electrons, with spin–orbit coupling, on a mesh that stands for a supercell 14 Å wide. The electrons' smearing of 0.4 eV, with which the phonons were calculated, can hide a weak charge-density wave. For the sums over the Fermi surface, the phonons and their coupling were interpolated onto a much denser mesh.", "Coupling: λ = 0.03, with 0.03 states per eV per atom at PBEsol's Fermi level. The phonons that couple have a logarithmic mean of 9.8 meV and a root mean square of 12.1 meV, so λ⟨ω²⟩ = 4 meV². That product goes inversely as the mass of the atoms that move, so it weighs light atoms most, and compares the strength of scattering only between crystals of like masses. The highest phonon is 19.5 meV.", "Phonons under 10.2 meV give half of λ. By wavevector, the 5% of the zone that couples most strongly gives half. The three lowest of the 36 branches give 11%. By the atoms that move, La gives 0.01, Au gives 0.01 and Sb gives 0.01.", "Transition: the isotropic Eliashberg equations give none down to 0.1 K with an assumed repulsion of μ* = 0.13, or even 0.10.", "The coupling makes the electrons 1 + λ = 1.03 times as heavy, and with that their heat capacity over the temperature is γ = 0.21 mJ/(mol K²) per formula unit. The bands alone give a plasma energy of E = 0.8 eV and a Fermi speed of v = 0.45 × 10⁶ m/s, in the mean over directions. With no isotropic transition, no gap, penetration depth or coherence length is given.", "With an eighth of the points on the mesh for the Fermi surface, λ comes out 138% higher. That is usually mostly the coarser mesh's own error, and no error bar. The density of states on the mesh for the Fermi surface is 12% above the converged one, so λ is probably about as much too high. The figure that is given for the states at the Fermi level is the converged one, and not the mesh's. The phonons' own mesh wasn't refined. The phonons were calculated directly at none of the wavevectors that would double the primitive cell, so an instability there could be missed. The usual correction of the interpolated phonons, from a finer mesh of k-points, couldn't be had, so they are interpolated plainly, which can put λ a fifth or more off."]}, "run_times": {"this_property": ["PBEsol single point, 2 runs (12 atoms): 9 s (50 k-points) and 20 s (363 k-points) on 4 vCPUs (AMD EPYC).", "PBEsol relaxation (12 atoms, 192 k-points, 5 steps): 23 s on 4 vCPUs (AMD EPYC).", "PBEsol+SOC DFPT electron–phonon coupling with its ground state, Boltzmann resistivity and Eliashberg equations (12 atoms, 72 k-points, 9-point q-mesh, 1,944-point fine k- and q-mesh): 7.8 h on 60 vCPUs (Intel Xeon).", "Together these used 471 vCPU-hours."]}}